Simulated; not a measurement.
{"formula": "C22H24N4O10", "space_group": "P-1", "property": "electric field gradients and quadrupole couplings", "method": {"name": "r²SCAN+rVV10", "program": "dft", "known_error": "In our tests on 74 crystals, 83 quadrupole couplings of various elements lay typically 10% from the measured ones, and within 25% four times in five, though small ones can be far off."}, "notes": ["The gradients are for atoms at rest. Vzz is the tensor's principal value of largest size. A coupling is the size of eQVzz/h, for the isotope's tabulated quadrupole moment Q (Stone, IAEA, INDC(NDS)-0833, 2021). A site's number counts its element's sites in the structure's order.", "Our tests had no ²H, and no ¹⁴N in a molecule. Where water or a CH₃, NH₃ or NH₄ group turns, a measured coupling is an average, and can be far smaller.", "The remaining notes are on the crystal's structure and ground state.", "In a crystal of molecules, the gap in r²SCAN+rVV10 was typically 35 to 45% narrower than by G₀W₀ in our tests."], "caution": "Some of these results are doubtful; see the notes after them.", "values": {"sites": {"C1": {"Vzz_1e21_V_per_m2": 3.28, "asymmetry": 0.24}, "C2": {"Vzz_1e21_V_per_m2": 3.46, "asymmetry": 0.58}, "C3": {"Vzz_1e21_V_per_m2": -2.34, "asymmetry": 0.69}, "C4": {"Vzz_1e21_V_per_m2": 3.51, "asymmetry": 0.03}, "C5": {"Vzz_1e21_V_per_m2": 3.72, "asymmetry": 0.64}, "C6": {"Vzz_1e21_V_per_m2": 3.43, "asymmetry": 0.93}, "C7": {"Vzz_1e21_V_per_m2": 4.04, "asymmetry": 0.18}, "C8": {"Vzz_1e21_V_per_m2": 3.74, "asymmetry": 0.03}, "C9": {"Vzz_1e21_V_per_m2": 3.78, "asymmetry": 0.13}, "C10": {"Vzz_1e21_V_per_m2": 2.21, "asymmetry": 0.56}, "C11": {"Vzz_1e21_V_per_m2": 2.11, "asymmetry": 0.63}, "H1": {"Vzz_1e21_V_per_m2": 2.7, "asymmetry": 0.07, "isotope": "2H", "quadrupole_coupling_size_MHz": 0.187, "highest_NQR_line_MHz": 0.143}, "H2": {"Vzz_1e21_V_per_m2": 2.53, "asymmetry": 0.06, "isotope": "2H", "quadrupole_coupling_size_MHz": 0.175, "highest_NQR_line_MHz": 0.134}, "H3": {"Vzz_1e21_V_per_m2": 2.76, "asymmetry": 0.07, "isotope": "2H", "quadrupole_coupling_size_MHz": 0.191, "highest_NQR_line_MHz": 0.146}, "H4": {"Vzz_1e21_V_per_m2": 2.92, "asymmetry": 0.09, "isotope": "2H", "quadrupole_coupling_size_MHz": 0.202, "highest_NQR_line_MHz": 0.156}, "H5": {"Vzz_1e21_V_per_m2": 2.72, "asymmetry": 0.08, "isotope": "2H", "quadrupole_coupling_size_MHz": 0.188, "highest_NQR_line_MHz": 0.144}, "H6": {"Vzz_1e21_V_per_m2": 2.83, "asymmetry": 0.04, "isotope": "2H", "quadrupole_coupling_size_MHz": 0.196, "highest_NQR_line_MHz": 0.149}, "H7": {"Vzz_1e21_V_per_m2": 2.88, "asymmetry": 0.03, "isotope": "2H", "quadrupole_coupling_size_MHz": 0.199, "highest_NQR_line_MHz": 0.151}, "H8": {"Vzz_1e21_V_per_m2": 2.88, "asymmetry": 0.02, "isotope": "2H", "quadrupole_coupling_size_MHz": 0.199, "highest_NQR_line_MHz": 0.15}, "H9": {"Vzz_1e21_V_per_m2": 1.54, "asymmetry": 0.19, "isotope": "2H", "quadrupole_coupling_size_MHz": 0.107, "highest_NQR_line_MHz": 0.085}, "H10": {"Vzz_1e21_V_per_m2": 2.78, "asymmetry": 0.09, "isotope": "2H", "quadrupole_coupling_size_MHz": 0.192, "highest_NQR_line_MHz": 0.149}, "H11": {"Vzz_1e21_V_per_m2": 2.73, "asymmetry": 0.08, "isotope": "2H", "quadrupole_coupling_size_MHz": 0.189, "highest_NQR_line_MHz": 0.145}, "H12": {"Vzz_1e21_V_per_m2": 2.73, "asymmetry": 0.07, "isotope": "2H", "quadrupole_coupling_size_MHz": 0.189, "highest_NQR_line_MHz": 0.145}, "O1": {"Vzz_1e21_V_per_m2": 13.2, "asymmetry": 0.28, "isotope": "17O", "quadrupole_coupling_size_MHz": 8.18, "highest_NQR_line_MHz": 2.42}, "O2": {"Vzz_1e21_V_per_m2": -14.1, "asymmetry": 0.35, "isotope": "17O", "quadrupole_coupling_size_MHz": 8.71, "highest_NQR_line_MHz": 2.55}, "O3": {"Vzz_1e21_V_per_m2": -11.9, "asymmetry": 0.71, "isotope": "17O", "quadrupole_coupling_size_MHz": 7.37, "highest_NQR_line_MHz": 2.05}, "O4": {"Vzz_1e21_V_per_m2": -14.7, "asymmetry": 0.02, "isotope": "17O", "quadrupole_coupling_size_MHz": 9.12, "highest_NQR_line_MHz": 2.73}, "O5": {"Vzz_1e21_V_per_m2": 11.8, "asymmetry": 0.12, "isotope": "17O", "quadrupole_coupling_size_MHz": 7.3, "highest_NQR_line_MHz": 2.18}, "N1": {"Vzz_1e21_V_per_m2": -10.6, "asymmetry": 0.34, "Vzz_axis": "at 58° to its shortest bond (to N)", "isotope": "14N", "quadrupole_coupling_size_MHz": 5.26, "highest_NQR_line_MHz": 4.39}, "N2": {"Vzz_1e21_V_per_m2": -6.94, "asymmetry": 0.09, "Vzz_axis": "at 89° to its shortest bond (to C)", "isotope": "14N", "quadrupole_coupling_size_MHz": 3.43, "highest_NQR_line_MHz": 2.66}}}, "structure": {"cell": {"a": 6.343, "b": 6.691, "c": 13.112, "alpha": 83.9, "beta": 87.13, "gamma": 81.35}, "sites": [["C", "2i", -0.0125, 0.1522, 0.1672], ["C", "2i", 0.0359, 0.2585, 0.9864], ["C", "2i", 0.2454, 0.8662, 0.4601], ["C", "2i", 0.3236, 0.7136, 0.9397], ["C", "2i", 0.3357, 0.2829, 0.7442], ["C", "2i", 0.3118, 0.3533, 0.3621], ["C", "2i", 0.3298, 0.3096, 0.5538], ["C", "2i", 0.3426, 0.8338, 0.3644], ["C", "2i", 0.3583, 0.804, 0.5496], ["C", "2i", 0.4296, 0.2833, 0.4579], ["C", "2i", 0.4439, 0.2524, 0.6428], ["H", "2i", 0.0472, 1.0033, 0.8147], ["H", "2i", 0.044, 0.6772, 0.0846], ["H", "2i", 0.0918, 0.7548, 0.7747], ["H", "2i", 0.0294, 0.4845, 0.3205], ["H", "2i", 0.1589, 0.1536, 0.1665], ["H", "2i", 0.1645, 0.3768, 0.5584], ["H", "2i", 0.2513, 0.8787, 0.2961], ["H", "2i", 0.2811, 0.8247, 0.6239], ["H", "2i", 0.3557, 0.2179, 0.8903], ["H", "2i", 0.3612, 0.6537, 0.0181], ["H", "2i", 0.3849, 0.6011, 0.8871], ["H", "2i", 0.4, 0.8484, 0.9192], ["O", "2i", 0.1061, 0.4155, 0.3818], ["O", "2i", 0.1516, 0.3717, 0.7542], ["O", "2i", 0.2339, 0.2127, 0.988], ["O", "2i", 0.395, 0.355, 0.2765], ["O", "2i", 0.449, 0.2031, 0.8228], ["N", "2i", 0.0332, 0.9653, 0.4586], ["N", "2i", 0.0938, 0.7642, 0.9322]], "relaxed_in": "r²SCAN+rVV10", "starting_structure": "a measured one from the Crystallography Open Database"}, "ground_state": {"method": "r²SCAN+rVV10", "program": "dft", "energy_above_hull_meV_per_atom": 209, "magnetic_order": "none"}, "notes_on_the_results": {"notes": ["By Löwdin's projections, N1's p orbital along the axis of Vzz holds 1.55 electrons, and the two across it 1.06 each on average; N2's p orbital along the axis of Vzz holds 1.52 electrons, and the two across it 1.18 each on average. These counts move charge from anions to cations, so they compare only between sites with like neighbours, and to about 0.03 electron. In our tests such counts followed large changes of a gradient, but not always those of about 10%.", "Where the asymmetry is near 1, Vzz's sign and axis say little.", "The remaining notes are on the crystal's structure and ground state.", "Its volume ends 10% smaller and its cell's b ends 7% shorter than in the measured structure from which it began. The calculation leaves out thermal and zero-point expansion."]}, "run_times": {"this_property": ["r²SCAN+rVV10 single point with electric field gradients (60 atoms, 96 k-points): 32 s on 16 vCPUs (Intel Xeon).", "r²SCAN+rVV10 single point (60 atoms, 96 k-points): 99 s on 16 vCPUs (Intel Xeon).", "Together these used 35 vCPU-minutes."]}}